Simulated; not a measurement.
{"formula": "C16H13IOSe", "space_group": "P-1", "property": "orbital make-up of the electronic states", "method": {"name": "r²SCAN+rVV10, with Löwdin's projections of the states", "program": "our DFT code", "known_error": "In our tests on 61 crystals, our DFT code and VASP agreed within 0.05 eV on a centre and 1 point on a share nine times in ten, but another choice of orbitals often changes a share by 10 to 60% of itself, and typically moves a centre by 0.1 eV, or by 0.3 for an early metal's d and 0.7 for a metal's p."}, "notes": ["Our DFT code projects the states on free atoms' orbitals, made orthogonal by Löwdin's method, and our own script averages over energy, so counts and shares are approximate.", "A shell's centre is the mean energy of the middle 80% of its filled states, over all its element's atoms, and its marks are the means around their 10% and 90% points. Its count includes its share of the bonds, so a formally empty shell has one too.", "Energies are from the valence-band top, and states are counted down to −12 eV. A shell may have gaps between its marks, so its centre is a mean and needn't be a level. Weight in a distant band can pull a mark far out, and the centre too.", "The shares of the highest filled and the lowest empty state are means over any states that are degenerate with them. Those within 0.3 eV can differ, since a flatter band nearby can outweigh that state.", "The rest of the states lies in shells that aren't named, such as most elements' outer s, or in no orbital, as between the atoms.", "These states are calculated without spin–orbit coupling, which would split I 5p and Se 4p.", "The remaining notes are on the crystal's structure and ground state.", "In a crystal of molecules, the gap in r²SCAN+rVV10 was typically 35 to 45% narrower than by G₀W₀ in our tests."], "caution": "Some of these results are doubtful; see the notes after them.", "structure": {"cell": {"a": 8.299, "b": 9.143, "c": 10.609, "alpha": 85.6, "beta": 69.23, "gamma": 67.3}, "sites": [["C", "2i", 0.0528, 0.0313, 0.2847], ["C", "2i", 0.1389, 0.9077, 0.353], ["C", "2i", 0.1588, 0.1039, 0.1908], ["C", "2i", 0.2251, 0.5589, 0.1847], ["C", "2i", 0.23, 0.5549, 0.5775], ["C", "2i", 0.2376, 0.4639, 0.9643], ["C", "2i", 0.2472, 0.577, 0.0386], ["C", "2i", 0.258, 0.3888, 0.6194], ["C", "2i", 0.261, 0.4753, 0.8271], ["C", "2i", 0.2821, 0.7059, 0.9725], ["C", "2i", 0.2665, 0.3528, 0.7427], ["C", "2i", 0.294, 0.6072, 0.7645], ["C", "2i", 0.3065, 0.7206, 0.8364], ["C", "2i", 0.3288, 0.8552, 0.3275], ["C", "2i", 0.35, 0.052, 0.1635], ["C", "2i", 0.4354, 0.9258, 0.2311], ["H", "2i", 0.0958, 0.9288, 0.6943], ["H", "2i", 0.0569, 0.8521, 0.4277], ["H", "2i", 0.0801, 0.6309, 0.6135], ["H", "2i", 0.0929, 0.1996, 0.1363], ["H", "2i", 0.2081, 0.448, 0.2177], ["H", "2i", 0.213, 0.362, 1.0128], ["H", "2i", 0.1039, 0.6571, 0.2492], ["H", "2i", 0.2871, 0.5568, 0.4681], ["H", "2i", 0.2902, 0.7958, 0.0287], ["H", "2i", 0.3357, 0.819, 0.7841], ["H", "2i", 0.3475, 0.5586, 0.202], ["H", "2i", 0.3934, 0.7608, 0.3834], ["H", "2i", 0.4315, 0.1087, 0.0891], ["O", "2i", 0.3261, 0.6217, 0.6293], ["Se", "2i", 0.3007, 0.145, 0.807], ["I", "2i", 0.2847, 0.23, 0.4759]], "relaxed_in": "r²SCAN+rVV10", "starting_structure": "a measured one from the Crystallography Open Database"}, "values": {"filled_shells": {"C 2p": {"electrons_per_atom": 2.8, "centre_eV": -5.09, "lower_mark_eV": -9.5, "upper_mark_eV": -1.4}, "H 1s": {"electrons_per_atom": 0.7, "centre_eV": -5.89, "lower_mark_eV": -10.1, "upper_mark_eV": -3.3}, "O 2p": {"electrons_per_atom": 4.2, "centre_eV": -5.04, "lower_mark_eV": -8.9, "upper_mark_eV": -1.5}, "Se 4p": {"electrons_per_atom": 3.9, "centre_eV": -2.61, "lower_mark_eV": -6.4, "upper_mark_eV": -0.2}, "I 5p": {"electrons_per_atom": 4.9, "centre_eV": -2.22, "lower_mark_eV": -5.2, "upper_mark_eV": -0.8}}, "shares_within_0.3_eV_of_the_valence_band_top_percent": {"C 2p": 47, "Se 4p": 34, "I 5p": 9, "O 2p": 6, "H 1s": 2, "the rest": 2}, "shares_within_0.3_eV_of_the_conduction_band_bottom_percent": {"C 2p": 79, "I 5p": 5, "Se 4p": 4, "O 2p": 2, "H 1s": 2, "the rest": 8}, "shares_of_the_highest_filled_state_percent": {"C 2p": 60, "Se 4p": 16, "I 5p": 10, "O 2p": 10, "H 1s": 4, "the rest": 2}, "shares_of_the_lowest_empty_state_percent": {"C 2p": 81, "I 5p": 4, "Se 4p": 3, "O 2p": 2, "H 1s": 2, "the rest": 7}}, "ground_state": {"method": "r²SCAN+rVV10", "program": "our DFT code", "energy_above_hull_meV_per_atom": 218, "magnetic_order": "none"}, "notes_on_the_results": {"notes": ["What a shell has below the lowest energy that is counted, as in the 2s bands of N, O and F, is left out, so its count can be short. That limit may run through a band here, so the marks and centres of H 1s may depend on it.", "The remaining notes are on the crystal's structure and ground state.", "Its volume ends 7% smaller than in the measured structure from which it began. The calculation leaves out thermal and zero-point expansion."]}, "run_times": {"this_property": ["Our DFT code, r²SCAN+rVV10 single point with density of states (64 atoms, 36 k-points, 336-point k-mesh for the density of states): 4.8 min on 16 vCPUs (Intel Xeon)."]}}